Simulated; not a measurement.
{"formula": "CaAgAu", "space_group": "C2/m", "property": "Bader charges", "method": {"name": "r²SCAN, with Bader's analysis of the density", "program": "our DFT code", "known_error": "In our tests on over 100 crystals, our DFT code's and VASP's mean charges of an element differed by 0.01 e in the median, and by about 0.3 e at most, in perchlorates, where our DFT code's match a calculation with all the electrons."}, "notes": ["A Bader charge is not an oxidation state: in a salt it's usually smaller, and in an alloy it also counts how the atoms share the space.", "Our own script averages the atoms' charges, and gives any maximum of the density on a bond between two like atoms of a non-metal or metalloid to those atoms.", "Electrons between the atoms, as in an electride, count as an atom's unless the density has a maximum there.", "The values leave out spin–orbit coupling."], "caution": "The crystal's structure or ground state is in some doubt; see the notes after the results.", "structure": {"cell": {"a": 10.65, "b": 4.593, "c": 7.155, "beta": 129.22}, "sites": [["Ca", "4i", 0.0471, 0, 0.2998], ["Ag", "4i", 0.3407, 0, 0.9029], ["Au", "4i", 0.3378, 0, 0.3052]], "relaxed_in": "r²SCAN", "starting_structure": "a calculated one from the Open Quantum Materials Database"}, "values": {"mean_charges_e": {"Ca": 1.43, "Ag": -0.45, "Au": -0.99}, "mean_basin_volumes_Å3": {"Ca": 14.4, "Ag": 24.4, "Au": 29.0}}, "ground_state": {"method": "r²SCAN", "program": "our DFT code", "energy_above_hull_meV_per_atom": 27, "magnetic_order": "none"}, "notes_on_the_results": {"notes": ["The remaining notes are on the crystal's structure and ground state.", "The crystal lies 27 meV per atom above another structure of this formula, one built by analogy with a form of CaAuCd, in space group Pnma."]}, "run_times": {"this_property": ["Our DFT code, r²SCAN single point with Bader charges (6 atoms, 648 k-points): 31 s on 4 vCPUs (Intel Xeon)."]}}